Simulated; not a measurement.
{"formula": "Au7Sb3", "space_group": "Immm", "property": "plasma frequency and Fermi velocity", "method": {"name": "r²SCAN", "program": "The DFT code and BoltzTraP2 26.3.1", "known_error": "In our tests on 28 metals, its plasma frequencies missed the measured ones by 13% in the median and were mostly too high, most of all in the magnets Fe and FeSn, at 1.7 and 2.6 times the measured."}, "notes": ["The sums over the Fermi surface are at 300 K, without spin–orbit coupling. The plasma frequency is Drude's, unscreened. All electrons are taken to have one mean free path λ, which isn't calculated. Correlations that make electrons heavier are left out."], "caution": "Some of these results are doubtful; see the notes after them.", "values": {"plasma_frequency_eV": 6.15, "rms_fermi_velocity_1e5_m_per_s": 8.73, "resistivity_times_mean_free_path_1e-16_ohm_m2": 12.5, "lowest_plasma_frequency_eV": 5.27, "highest_plasma_frequency_eV": 6.87, "resistivity_times_mean_free_path_along_best_axis_1e-16_ohm_m2": 10.9, "resistivity_times_mean_free_path_along_worst_axis_1e-16_ohm_m2": 16.6}, "structure": {"cell": {"a": 3.948, "b": 5.559, "c": 19.887}, "sites": [["Au", "2a", 0, 0, 0], ["Au", "4i", 0, 0, 0.4011], ["Au", "4j", 0.5, 0, 0.0988], ["Au", "4j", 0.5, 0, 0.3022], ["Sb", "2d", 0.5, 0, 0.5], ["Sb", "4i", 0, 0, 0.1961]], "relaxed_in": "r²SCAN", "starting_structure": "a calculated one from the Alexandria database"}, "ground_state": {"method": "r²SCAN", "program": "dft", "energy_above_hull_meV_per_atom": 56, "magnetic_order": "none"}, "notes_on_the_results": {"notes": ["The plasma frequency is 6.87 eV along a, 6.21 along b and 5.27 along c, with a root mean square of 6.15. On their own k-mesh, these sums have 0.41 states per eV and atom at the Fermi level.", "The resistivity times λ is 10.9 × 10⁻¹⁶ Ω m² along a, 11.4 along b and 16.6 along c, with a harmonic mean of 12.5.", "These figures aren't quite converged: between the two densest k-meshes that were used, the lowest, the middle and the highest plasma frequency differ by 0.18, 0.26 and 0.13 eV, and their root mean square by 3%.", "A check of the slopes at some points suggests that the interpolation makes the plasma frequency about 4% too low.", "The remaining notes are on the crystal's structure and ground state.", "The crystal's relaxation moved far from the starting structure.", "The crystal's relaxation began in space group C2/m with 10 atoms in the primitive cell, and ended within 0.03 Å of the higher symmetry of space group Immm."]}, "run_times": {"this_property": ["r²SCAN single point with band energies, 37 runs (10 atoms, 192 k-points): from 19 s (bands at 714 k-points) to 93 s (bands at 866 k-points) on 16 vCPUs, summing to 24 min.", "BoltzTraP2, band interpolation and Boltzmann transport, 4 runs (10 atoms): from 10 s (6 bands, 95 irreducible k-points) to 30 s (7 bands, 1,938 irreducible k-points) on 4 vCPUs (AMD EPYC), summing to 89 s.", "BoltzTraP2, band interpolation and Boltzmann transport, 2 runs (10 atoms, 7 bands): 1.9 min (6,481 irreducible k-points) and 14 min (15,594 irreducible k-points) on 32 vCPUs (Intel Xeon).", "Together these used 15 vCPU-hours."]}}